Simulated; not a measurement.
{"formula": "Ca6HfO8", "space_group": "Fm-3m", "property": "point defect", "of": {"defect": "interstitial H"}, "method": {"name": "HSE06 supercell at one k-point, with the atoms held where r²SCAN left them after a search in PBEsol, and corrected for its size", "program": "VASP 6.6.1, with our DFT code for the band gap and the permittivities, and pydefect 0.10.1 for the correction", "known_error": "Hydrogen's levels were 0.09 eV from measured ones on average in eight semiconductors, though in wide gaps it came out deep where a shallow state is also seen."}, "notes": ["Charges from +1 to −1 were calculated, in a supercell of 60 atoms whose images lie 9.5 Å apart. There, at one mean-value k-point, away from Γ, VASP relaxed eleven defect structures with PBEsol, and then, with r²SCAN, the best at each charge that the defect held. A relaxation stops, often at its first step in the second functional, once it is predicted to gain under 4 meV more in the first or 8 meV in the second, and that gain is counted. One that runs out of steps may have up to 50 meV left. The size correction (after Kumagai and Oba) uses a static permittivity of 12.4.", "Only its likeliest places were calculated, so a lower one may have been missed. Only the nearest neighbours are listed, so longer bonds may be left out.", "The remaining notes are on the crystal's structure and ground state.", "The gap in r²SCAN is typically 20 to 30% too narrow, by our tests."], "caution": "Some of these results are doubtful; see the notes after them.", "values": {"host_band_gap_eV": 5.85, "stable_charges": [1, -1], "transition_levels": [{"charges": "+1/-1", "above_valence_band_eV": 4.27, "below_conduction_band_eV": 1.58}]}, "structure": {"cell": {"a": 9.529}, "sites": [["Ca", "24d", 0, 0.25, 0.25], ["Hf", "4a", 0, 0, 0], ["O", "8c", 0.25, 0.25, 0.25], ["O", "24e", 0.2202, 0, 0]], "relaxed_in": "r²SCAN", "starting_structure": "a calculated one from the Materials Project"}, "ground_state": {"method": "r²SCAN", "program": "our DFT code", "energy_above_hull_meV_per_atom": 12, "magnetic_order": "none"}, "notes_on_the_results": {"notes": ["VASP then ran HSE06 on three of the defect's structures and on the perfect cell, with the atoms held. Those are the states that were stable in r²SCAN or might become so, and the hybrid hasn't tested any other charge. The valence-band top is the perfect cell's highest level, moved by r²SCAN's step from its k-point to the true top, and the gap of 5.8 eV is HSE06's by our DFT code. These values leave out spin–orbit coupling, which narrows the ground state's gap by 0.04 eV.", "As the Fermi level rises through the gap, the defect's charge goes from +1 to −1. (+1/−1) lies 4.27 eV above the valence-band top and 1.58 eV below the conduction-band bottom. It takes more than one electron at once (negative U), and there the charge 0 lies 1.01 eV higher.", "Counting from the valence-band top, the study from r²SCAN's energies, in the same gap, has (+1/−1) at 4.14 eV.", "At a charge of +1, it has 1 O at 0.96 Å. At a charge of −1, it has 3 Ca at 2.11 Å and 3 O at 2.38 Å.", "HSE06 often makes so wide a gap too narrow, by a few tenths of an eV or, in the widest, by over 2 eV, so levels may lie further from one edge or both than is given, and one just inside the true gap may be missed."]}, "run_times": {"this_property": ["Our DFT code, r²SCAN single point (15 atoms, 4×4×4 k-mesh): 7 s on 4 vCPUs (AMD EPYC).", "Our DFT code, HSE06 single point (15 atoms, 3×3×3 k-mesh): 24 s on 16 vCPUs (AMD EPYC).", "Our DFT code, r²SCAN single point with band energies (15 atoms, 5×5×5 k-mesh, bands at 4 k-points): 7 s on 4 vCPUs (AMD EPYC).", "Our DFT code, r²SCAN DFPT Γ-point phonons, permittivity and Born charges with their ground state (15 atoms, 4×4×4 k-mesh, further k-points of its own for the field's response): 23 s on 16 vCPUs (AMD EPYC).", "pydefect, finite-size charge corrections, 13 runs: 2 to 3 s each on 4 vCPUs (AMD EPYC), summing to 32 s.", "Its runs, timed or not, include those on the perfect crystal, and the semilocal search for the defect's structures."]}}